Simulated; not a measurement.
{"formula": "AgBiPtS3", "space_group": "P2_12_12_1", "property": "spin–orbit splittings at the band edges", "method": {"name": "r²SCAN with spin–orbit coupling", "program": "dft", "known_error": "In our tests on 11 semiconductors with no atom heavier than tellurium, r²SCAN's split-off energies were typically 5% under the measured ones (in Carrier and Wei, arXiv:cond-mat/0403409), while its gaps are usually too narrow, and its spin splittings have had only one test against measurement (Sakano et al., arXiv:1205.3005)."}, "notes": ["The bands, and so the gap, were made self-consistent with spin–orbit coupling, with no atom moved.", "Coordinates of k are in the reciprocal axes of the conventional cell.", "The remaining notes are on the crystal's structure and ground state.", "r²SCAN puts Cu's and Ag's filled d levels too high, so such a compound's gap is typically 0.6 to 1.1 eV too narrow, and can close.", "With spin–orbit coupling a gap in r²SCAN is usually too narrow, so it needn't be nearer the real one than the gap without."], "caution": "Some of these results are doubtful; see the notes after them.", "values": {"r²SCAN_gap_without_the_coupling_eV": 0.92, "r²SCAN_gap_with_the_coupling_eV": 0.67, "valence_top_at": "near k = (0.17, 0.01, 0.03)", "conduction_bottom_at": "near k = (0.1, 0, 0)", "valence_spin_splitting_meV": 55, "conduction_spin_splitting_meV": 110, "conduction_spin_splitting_coefficient_α_eV_Å": 1.2}, "structure": {"cell": {"a": 4.796, "b": 8.052, "c": 13.627}, "sites": [["Ag", "4a", 0.0392, 0.1691, 0.4453], ["Bi", "4a", 0.0677, 0.1635, 0.1279], ["Pt", "4a", 0.0124, 0.5986, 0.7445], ["S", "4a", 0.1961, 0.1076, 0.9127], ["S", "4a", 0.2306, 0.3437, 0.7115], ["S", "4a", 0.1995, 0.5758, 0.9005]], "relaxed_in": "r²SCAN", "starting_structure": "a calculated one from the Open Quantum Materials Database"}, "ground_state": {"method": "r²SCAN", "program": "dft", "energy_above_hull_meV_per_atom": 12, "magnetic_order": "none"}, "notes_on_the_results": {"notes": ["r²SCAN's gap with the coupling, 0.67 eV, is well under HSE06's with spin–orbit coupling, 1.18, which can make the spin splittings many times too large.", "Without the coupling, neither edge is a threefold level that lies clear of the other bands, so no split-off energy is given.", "Spins at the valence edge: the band's two branches lie 55 meV apart, with their spins along [1 0 0]. The edge is a valley away from the k-points at which time reversal makes them meet, so it has no linear coefficient. Of such points the band comes nearest to the edge at Γ, 56 meV lower, near which its branches part by 2αk, with α of 0.30 eV Å along [1 0 0] and next to nothing across it.", "Spins at the conduction edge: the band's two branches lie 111 meV apart. The edge lies 0.137 Å⁻¹ from Γ, where time reversal makes them meet, and 79 meV lower than the band there. Near Γ they part by 2αk, with a linear coefficient α of 1.21 eV Å along [1 0 0], 0.19 along [0 1 0], and next to nothing at right angles to both. The spins keep mostly to one axis, along [1 0 0]. Their component along it makes up 100% of their squared length, with each direction of k weighted by its splitting squared. Rashba's pattern makes up 0% of the spins' squared length, with the same weights.", "The remaining notes are on the crystal's structure and ground state.", "The crystal's relaxation moved far from the starting structure.", "The ground state's band edges weren't searched for again with spin–orbit coupling, so its gap with that may be too wide."]}, "run_times": {"this_property": ["r²SCAN+SOC single point with band energies (24 atoms, 30 k-points, with a search for the band edges over many further k-points): 3.4 min on 16 vCPUs (AMD EPYC)."]}}